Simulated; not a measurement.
{"formula": "Ti2VPd", "space_group": "P4/mmm", "property": "orbital make-up of the electronic states", "method": {"name": "r²SCAN, with Löwdin's projections of the states", "program": "our DFT code", "known_error": "In our tests on 61 crystals, our DFT code and VASP agreed within 0.05 eV on a centre and 1 point on a share nine times in ten, but another choice of orbitals often changes a share by 10 to 60% of itself, and typically moves a centre by 0.1 eV, or by 0.3 for an early metal's d and 0.7 for a metal's p."}, "notes": ["Our DFT code projects the states on free atoms' orbitals, made orthogonal by Löwdin's method, and our own script averages over energy, so counts and shares are approximate.", "A shell's centre is the mean energy of the middle 80% of its filled states, over all its element's atoms, and its marks are the means around their 10% and 90% points. Its count includes its share of the bonds, so a formally empty shell has one too.", "Energies are from the Fermi level, and states are counted down to −12 eV, or −17 for Ti 3d and V 3d. A shell may have gaps between its marks, so its centre is a mean and needn't be a level. Weight in a distant band can pull a mark far out, and the centre too.", "Densities of states are of both spins, and are converged to about 5%, except beside narrow peaks and in dips. Those at the Fermi level are averaged over about 0.1 eV, so beside a steep edge they take in its tail.", "The rest of the states lies in shells that aren't named, such as most elements' outer s, or in no orbital, as between the atoms. Most metals' empty p shells aren't projected on, so their neighbours' counts and shares take in part of that weight.", "The remaining notes are on the crystal's structure and ground state.", "A non-collinear magnetic order, of which none was calculated, may be lower.", "r²SCAN can give a metal moments that are too large, or that the real one lacks, and can choose the wrong order."], "caution": "The crystal's structure or ground state is in some doubt; see the notes after the results.", "values": {"filled_shells": {"Ti 3d": {"electrons_per_atom": 2.9, "centre_eV": -1.68, "lower_mark_eV": -4.2, "upper_mark_eV": -0.4}, "V 3d": {"electrons_per_atom": 4.0, "centre_eV": -1.36, "lower_mark_eV": -2.7, "upper_mark_eV": -0.4}, "Pd 4d": {"electrons_per_atom": 9.2, "centre_eV": -4.08, "lower_mark_eV": -4.9, "upper_mark_eV": -2.5}}, "states_at_the_fermi_level_per_eV_per_atom": 0.84, "mean_states_per_eV_per_atom_in_ranges_from_the_fermi_level": {"−1.5 to 0 eV": 1.11, "−0.3 to 0 eV": 0.74, "0 to 0.3 eV": 0.9, "0 to 1.5 eV": 1.1}, "shares_at_the_fermi_level_percent": {"Ti 3d": 55, "V 3d": 25, "Pd 4d": 6, "the rest": 14}, "states_at_the_fermi_level_per_eV_per_atom_of_its_element": {"Ti 3d": 0.93, "V 3d": 0.83, "Pd 4d": 0.2}}, "structure": {"cell": {"a": 3.129, "c": 6.278}, "sites": [["Ti", "2g", 0, 0, 0.2406], ["V", "1c", 0.5, 0.5, 0], ["Pd", "1d", 0.5, 0.5, 0.5]], "relaxed_in": "r²SCAN", "starting_structure": "a calculated one from the Open Quantum Materials Database"}, "ground_state": {"method": "r²SCAN", "program": "our DFT code", "energy_above_hull_meV_per_atom": 0, "magnetic_order": "antiferromagnetic"}, "notes_on_the_results": {"notes": ["Within 1.5 eV of the Fermi level the density of states, per eV and atom and averaged over about 0.1 eV, is highest (1.66) at −1.00 eV. It stays above half of that from −1.78 to −0.43 eV, which reaches beyond those 1.5 eV. Within 1.5 eV of the Fermi level it is lowest (0.72) at −0.20 eV.", "The remaining notes are on the crystal's structure and ground state.", "In its magnetic order, a distortion strains the crystal by up to 0.2% and shifts atoms by up to 0.04 Å, which is averaged out in the structure that is given."]}, "run_times": {"this_property": ["Our DFT code, r²SCAN single point with density of states (16 atoms, 192 k-points, 1,320-point k-mesh for the density of states, spin-polarised): 2.5 min on 16 vCPUs (AMD EPYC)."]}}